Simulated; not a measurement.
{"formula": "SrAgSF", "space_group": "P4/nmm", "property": "self-trapping of a carrier as a small polaron", "of": {"carrier": "hole"}, "method": {"name": "r²SCAN supercell at one k-point, searched from several distortions in PBEsol, with the carrier's self-interaction avoided by taking its energy from an orbital of the distorted, neutral cell and its forces from a run with a twentieth of it, and corrected for the cell's size", "program": "VASP 6.6.1, with our DFT code for the permittivities, and pydefect 0.10.1 for the correction", "known_error": "In 34 cases in oxides and halides, of which only three were free holes, it agreed with measurement on whether a carrier traps itself."}, "notes": ["A starting distortion around a single atom was calculated for S, Ag and F, and for no other element.", "The remaining notes are on the crystal's structure and ground state.", "r²SCAN puts Cu's and Ag's filled d levels too high, so such a compound's gap is typically 0.6 to 1.1 eV too narrow, and can close."], "caution": "Some of these results are doubtful; see the notes after them.", "structure": {"origin_choice": 2, "cell": {"a": 4.066, "c": 9.117}, "sites": [["Ag", "2a", 0.75, 0.25, 0], ["Sr", "2c", 0.25, 0.25, 0.345], ["S", "2c", 0.25, 0.25, 0.8067], ["F", "2b", 0.75, 0.25, 0.5]], "relaxed_in": "r²SCAN", "starting_structure": "a calculated one from the Materials Project"}, "values": {"trapping_energy_eV": 0.0}, "ground_state": {"method": "r²SCAN", "program": "our DFT code", "energy_above_hull_meV_per_atom": 0, "magnetic_order": "none"}, "notes_on_the_results": {"notes": ["The perfect crystal gains by a distortion that a defect or a carrier set off in another calculation, so it is probably unstable at 0 K, and these numbers are for the undistorted form.", "The supercell has 64 atoms, and its images lie 11.5 Å apart. In that cell, at one mean-value k-point, away from Γ, VASP relaxed five starting distortions with PBEsol, and then with r²SCAN the lowest that stayed localised and the likeliest that didn't. In r²SCAN, at that k-point, the undistorted cell's highest filled orbital is 63% on S and 35% on Ag, counting only what lies within spheres about the atoms.", "No self-trapped hole was found. Held on and around one Ag (one with 4 S neighbours), it costs 0.06 eV more than a free hole at the valence-band top, and is on the verge of spreading out. So the trapping energy is given as 0, though that cost is within this method's error. A large polaron, wider than the cell, isn't ruled out.", "Another form of this crystal is 3 meV per atom lower, so this one may be unstable to a distortion that this supercell can't hold."]}, "run_times": {"this_property": ["Our DFT code, r²SCAN single point (8 atoms, 64 k-points): 5 s on 4 vCPUs (AMD EPYC).", "Our DFT code, r²SCAN DFPT Γ-point phonons, permittivity and Born charges with their ground state (8 atoms, 100 k-points, further k-points of its own for the field's response): 27 s on 16 vCPUs (AMD EPYC).", "Our DFT code, r²SCAN DFPT Γ-point phonons with their ground state (8 atoms, 384 k-points): 41 s on 16 vCPUs (AMD EPYC).", "pydefect, finite-size charge corrections, 3 runs: 3 to 4 s each on 4 vCPUs (AMD EPYC), summing to 10 s."]}}